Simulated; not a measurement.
{"formula": "K3Np2PuS6", "space_group": "C2/m", "property": "Mössbauer parameters", "of": {"nucleus": "237Np"}, "method": {"name": "r²SCAN+rVV10", "program": "dft", "known_error": "In our tests its isomer shifts missed 6 measured ones by 6 mm/s on average, of a range of 92."}, "notes": ["The parameters are for atoms at rest. They are calculated with harder PAW data than usual. Velocities are for the γ ray of 59.54 keV. The coupling is eQVzz, for the ground level's tabulated quadrupole moment Q of +3886 mb (Stone, IAEA, INDC(NDS)-0833, 2021).", "The isomer shift is against NpAl₂, from the density at the nucleus by a straight line that is fitted to the measured shifts of 6 sites. So few sites, of which only one is in a metal, make the known error itself unsure. The one of Np(VI) was missed by 16 mm/s when it was left out of the fit. We haven't compared this nucleus's calculated couplings with measured ones.", "Spin–orbit coupling is left out, which can move the gradients at and beside Np and Pu. In our tests it moved some heavy elements' by next to nothing, and Bi's in Bi₂Se₃ by over half.", "The gradients are those of the magnetic state, whose order, uneven filling of the orbitals or slight distortion can give a site a gradient or an asymmetry that the structure's symmetry forbids.", "The remaining notes are on the crystal's structure and ground state.", "A partly filled 5f shell has several states in r²SCAN, and a calculation can end in one that is up to 0.1 eV per atom above the lowest, with another gap and another ranking of the magnetic orders.", "The ground state's moments on neptunium and plutonium are the spins alone, without the orbital moments that spin–orbit coupling brings. The real moments on neptunium and plutonium, and their order, may be quite different, or they may vanish.", "r²SCAN puts the filled 5f levels of neptunium and plutonium too high and the empty ones too low, so the real gap may be much wider than r²SCAN's.", "With spin–orbit coupling a gap in r²SCAN+rVV10 is usually too narrow, so it needn't be nearer the real one than the gap without.", "r²SCAN+rVV10 can choose the wrong magnetic order, or give one to a crystal that really has none."], "caution": "The crystal's structure or ground state is in some doubt; see the notes after the results.", "structure": {"cell": {"a": 7.175, "b": 12.407, "c": 7.635, "beta": 108.3}, "sites": [["K", "2a", 0, 0, 0], ["K", "4g", 0, 0.3333, 0], ["Np", "4h", 0, 0.1665, 0.5], ["Pu", "2d", 0, 0.5, 0.5], ["S", "4i", 0.2358, 0, 0.7076], ["S", "8j", 0.2353, 0.3335, 0.7072]], "relaxed_in": "r²SCAN+rVV10", "starting_structure": "a calculated one from the Alexandria database"}, "values": {"sites": {"Np": {"isomer_shift_mm_per_s": 21, "quadrupole_coupling_mm_per_s": null}}}, "ground_state": {"method": "r²SCAN+rVV10", "program": "dft", "energy_above_hull_meV_per_atom": 0, "magnetic_order": "ferromagnetic", "kind_of_order_is_decided_in_this_method": false}, "notes_on_the_results": {"notes": ["At Np the calculation gives a quadrupole coupling eQVzz of +30.37 mm/s, from Vzz = +15.5 at 59° to its shortest bond (to S) and η = 0.05, with Vzz in 10²¹ V/m².", "No quadrupole coupling is given as a value, since the f shell may be partly filled, and this calculation can't be relied on for which of its orbitals are filled.", "No hyperfine field is given, since at Np it usually comes mostly from the 5f electrons' orbital moment, which needs spin–orbit coupling.", "The remaining notes are on the crystal's structure and ground state.", "The magnetic order is undecided, since the lowest states are too close to rank with confidence."]}, "run_times": {"this_property": ["r²SCAN+rVV10 single point with electric field gradients (12 atoms, 162 k-points, spin-polarised, 800 eV cutoff): 9.3 min on 16 vCPUs (Intel Xeon)."]}}